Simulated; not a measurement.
{"formula": "Mg3Rh4Al", "space_group": "P4/mmm", "property": "a calculation that gave no result", "of": {"calculation": "a search for hops in a learned potential", "settings": {"ion": "Rh", "by": "vacancy"}}, "method": {"name": "a search for hops in a learned potential, for the crystal as relaxed in r²SCAN", "program": "UPET 0.3.1, and the DFT code"}, "structure": {"cell": {"a": 3.043, "c": 12.368}, "sites": [["Mg", "1a", 0, 0, 0], ["Mg", "2g", 0, 0, 0.253], ["Rh", "2h", 0.5, 0.5, 0.1272], ["Rh", "2h", 0.5, 0.5, 0.3849], ["Al", "1b", 0, 0, 0.5]], "relaxed_in": "r²SCAN", "starting_structure": "a calculated one from the Alexandria database"}, "ground_state": {"method": "r²SCAN", "program": "dft", "energy_above_hull_meV_per_atom": 8, "magnetic_order": "none"}, "notes_on_the_results": {"notes": ["No barrier is given for Rh by vacancies, since the lowest path that was found between Rh's own sites needs a hop of 3.04 Å, while Al's lie 2.58 Å from them, so that a cycle of jumps through those, which isn't tried, may be lower. So DFT had no sound path to calculate. The search ran in the learned potential PET-MAD, in a supercell of 72 atoms that repeats every 9.1 Å, with the crystal's lattice held. The vacancy and its saddles were then relaxed again in a cell of 288 atoms (17.9 Å), whose energies are given. The vacancy is lowest at Rh1. It is 0.72 eV higher at Rh2. Energies are counted from the vacancy's lowest form. The vacancy's lowest hops are one from Rh2 to Rh2, of 2.85 Å along c, with its saddle at 2.02 eV; one from Rh1 to Rh1, of 3.04 Å along a, at 2.24 eV; one from Rh1 to Rh1, of 3.15 Å along c, at 2.38 eV; one from Rh2 to Rh2, of 3.04 Å along a, at 2.85 eV; one from Rh1 to Rh2, of 3.19 Å along c, at 3.30 eV. Of 10 candidate hops, 5 were followed to a saddle. The search dropped 5 of the 10 beforehand, for lying over about 5 eV halfway or for sliding to another resting place. As the potential relaxes them, without DFT, the hops that it followed to a saddle cross the crystal in the ab plane at 2.24 eV, which fails a check and may be far off. That figure doesn't count as a value. Every barrier, place, length and energy here, but the perfect crystal's, comes from structures that the learned potential relaxed and DFT didn't. Within one search, any second potential only recalculates the energies, with no atom moved, and its figures aren't given here.", "The remaining notes are on the crystal's structure and ground state.", "The crystal lies 8 meV per atom above another structure of this formula, one built by analogy with a form of Sc₃Rh₄Al, in space group R-3m."]}, "run_times": {"this_calculation": ["The learned potential PET-MAD, relaxations and nudged elastic bands for a vacancy's hops, then single points of the smaller cell in PET-OMat (71 atoms, at least 5 paths, minima and saddles relaxed again with 287 atoms): 3.8 min on 16 vCPUs (AMD EPYC)."]}}